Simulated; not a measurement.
{"formula": "K2Dy4Cu4S9", "space_group": "C2/m", "property": "relaxed structure and formation energy", "method": {"name": "r²SCAN", "program": "our DFT code", "known_error": "On compounds of trivalent lanthanides with 4f in the core in our tests, it missed measured volumes by 1.5% and five formation enthalpies by 0.1 eV per atom on average. Its competing phases and elements may have used any of our builds. Put on one zero, their energies agreed within 0.13 meV per atom in nine of ten, but about one magnetic run in fifty ended in another state."}, "notes": ["A learned potential took the relaxation's first steps, and DFT finished it. No distortion of lower symmetry was looked for, except any that an order of spins or orbitals brings, so the crystal may be unstable against one.", "The hull is built from a list of measured and predicted phases of these elements, in the same method. Most of those were relaxed by a learned potential and then loosely by DFT, which in a few left the potential's cell as it was.", "A label such as Dy1 counts that element's sites, in the structure's order.", "The formation energy is relative to bcc K, hcp Dy (taken without spin, though weak 5d moments would lower that metal by about 20 meV per atom in r²SCAN with 4f frozen), fcc Cu and orthorhombic S₈.", "Dy is calculated as trivalent, with its 4f electrons held in the core, so their moment and levels are left out. Its PAW file is pslibrary's, regenerated with an added f projector that was set by agreement with VASP.", "Holding 4f in the core leaves false steps in formation energy from one lanthanide to the next. The energy above the hull mostly cancels these steps. A frozen 4f shell overstates the lanthanides' contraction. In our r²SCAN tests against measured cells, insulators' volumes were typically 2% too large with Pr or Nd and 1 to 2% too small with Dy to Tm, against 0.5% too large with Y, La or Lu.", "r²SCAN puts Cu's and Ag's filled d levels too high, so such a compound's gap is typically 0.6 to 1.1 eV too narrow, and can close."], "values": {"formation_energy_eV_per_atom": -1.663, "energy_above_hull_meV_per_atom": 2, "band_gap_eV": 1.04, "gap_is_direct": false, "least_direct_gap_eV": 1.19, "density_g_per_cm3": 5.26, "volume_Å3_per_atom": 21.12, "magnetic_order_without_4f_moments": "none", "dimensions_of_bonding": 3, "is_polar": false, "nearest_neighbours_Å": {"Cu–S": 2.33, "Dy–S": 2.67, "K–S": 3.14}, "neighbours": {"K": "8 S at 3.14 to 3.81 Å and 3 Cu (2 at 3.65 and 1 at 3.77 Å) [1 more S at 4.34 Å]", "Dy1": "6 S at 2.67 to 2.79 Å and 5 Cu (1 at 3.20, 2 at 3.23 and 2 at 3.27 Å) [DyS₆ octahedron, angles 86 to 94°]", "Dy2": "6 S at 2.67 to 2.80 Å and 2 Cu at 3.28 Å [DyS₆ octahedron, angles 84 to 96°]", "Cu1": "4 S (1 at 2.33, 2 at 2.34 and 1 at 2.47 Å) and 4 Dy (2 at 3.23 and 2 at 3.28 Å) [CuS₄ tetrahedron, angles 107 to 114°]", "Cu2": "4 S (2 at 2.33, 1 at 2.37 and 1 at 2.49 Å), 1 Cu at 2.57 Å and 3 Dy (1 at 3.20 and 2 at 3.27 Å) [CuS₄ tetrahedron, angles 106 to 116°]", "S1": "4 Dy at 2.80 Å and 2 K at 3.81 Å", "S2": "2 Cu at 2.33 Å (115° apart), 3 Dy (1 at 2.71 and 2 at 2.79 Å) and 1 K at 3.14 Å", "S3": "1 Cu at 2.33 Å, 3 Dy (2 at 2.72 and 1 at 2.77 Å) and 2 K at 3.20 Å", "S4": "2 Cu at 2.34 Å (114° apart), 2 Dy at 2.67 Å and 2 K at 3.19 Å", "S5": "3 Cu (1 at 2.37, 1 at 2.47 and 1 at 2.49 Å), 2 Dy at 2.70 Å and 2 K at 3.44 Å"}, "shortest_distances_of_other_pairs_Å": {"K–K": 3.93, "Dy–Dy": 3.93}, "lowest_mixture_of_other_formulas": [{"formula": "KDy2CuS4", "space_group": "Cmcm", "share_of_atoms": 0.842, "formation_energy_eV_per_atom": -1.936, "structure_is_by_analogy": true}, {"formula": "Cu3S2", "space_group": "P-42_1m", "share_of_atoms": 0.132, "formation_energy_eV_per_atom": -0.267, "structure_is_by_analogy": true}, {"formula": "Cu", "share_of_atoms": 0.026}], "energy_above_that_mixture_meV_per_atom": 2}, "measured": ["Measured at an unlisted temperature: a = 13.706 Å, b = 3.948 Å, c = 15.811 Å and β = 109.72° (Yao et al., Journal of Solid State Chemistry 176, 5, 2003; COD 1533264). The relaxed volume is 0.3% smaller. In the measured cell, the relaxed fractional coordinates put every atom within 0.04 Å of its measured place.", "Measured: volume 21.20 Å³/atom (diffraction)."], "structure": {"cell": {"a": 13.679, "b": 3.932, "c": 15.844, "beta": 109.64}, "sites": [["K", "4i", 0.0283, 0, 0.7688], ["Dy", "4i", 0.2339, 0, 0.6047], ["Dy", "4i", 0.3452, 0, 0.9458], ["Cu", "4i", 0.246, 0, 0.2285], ["Cu", "4i", 0.4312, 0, 0.5389], ["S", "2a", 0, 0, 0], ["S", "4i", 0.1366, 0, 0.4248], ["S", "4i", 0.3003, 0, 0.1038], ["S", "4i", 0.349, 0, 0.7785], ["S", "4i", 0.3906, 0, 0.3733]], "relaxed_in": "r²SCAN", "before_relaxation": {"source": "a measured one from the Crystallography Open Database", "space_group": "C2/m", "cell": {"a": 13.706, "b": 3.948, "c": 15.811, "beta": 109.72}, "sites": [["K", "4i", 0.0282, 0, 0.7692], ["Dy", "4i", 0.2331, 0, 0.6051], ["Dy", "4i", 0.3457, 0, 0.9464], ["Cu", "4i", 0.2465, 0, 0.2289], ["Cu", "4i", 0.4321, 0, 0.5406], ["S", "2a", 0, 0, 0], ["S", "4i", 0.1388, 0, 0.4245], ["S", "4i", 0.3006, 0, 0.1027], ["S", "4i", 0.3506, 0, 0.779], ["S", "4i", 0.3905, 0, 0.3727]]}}, "notes_on_the_results": {"notes": ["Through its 6 S, Dy1 shares edges with 4 Dy and 5 Cu, and corners with 1 Dy (Dy–S–Dy 145°) and 4 Cu. Through its 6 S, Dy2 shares edges with 5 Dy and 2 Cu, and corners with 3 Dy (Dy–S–Dy 145 to 180°) and 1 Cu. Through its 4 S, Cu1 shares edges with 4 Dy, and corners with 1 Dy and 4 Cu (Cu–S–Cu 114 to 153°). Through its 4 S, Cu2 shares edges with 3 Dy and 1 Cu, and corners with 4 Dy and 4 Cu (Cu–S–Cu 115 to 153°). That count leaves out K.", "No other structure of this formula was found to lie lower.", "The relaxed crystal is itself among the listed phases, one from the Materials Project, and the Materials Project or the COD lists a sample in its space group.", "No moments survive from a start with parallel spins.", "The band gap is indirect, from Γ to the zone-boundary point k = (1, 0, 0). The least direct gap lies at the zone-boundary point k = (1, 0, 0). Here k is in the reciprocal axes of the conventional cell."]}, "run_times": {"relaxation_and_ground_state": ["Our DFT code, r²SCAN single point, 2 runs (19 atoms): 12 s (36 k-points, spin-polarised) and 15 s (120 k-points) on 16 vCPUs (AMD EPYC).", "Our DFT code, r²SCAN relaxation (19 atoms, 36 k-points, 5 steps): 13 s on 16 vCPUs (AMD EPYC).", "Our DFT code, r²SCAN single point with band energies, 2 runs (19 atoms, 36 k-points): 10 s (bands at 16 k-points) and 15 s (bands at 62 k-points) on 16 vCPUs (AMD EPYC).", "Together these used 17 vCPU-minutes."]}}